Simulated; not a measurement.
{"formula": "Ba2Au4Zn3Sn", "space_group": "P-4m2", "property": "Mössbauer parameters", "of": {"nucleus": "119Sn"}, "method": {"name": "r²SCAN", "program": "dft", "known_error": "In our tests its isomer shifts missed 27 measured ones by 0.12 mm/s on average, and its splittings were typically a quarter off, and too large for tin(II)."}, "notes": ["The parameters are for atoms at rest. Velocities are for the γ ray of 23.87 keV. The splitting has the sign of eQVzz, for the excited level's tabulated quadrupole moment Q of −132 mb (Stone, IAEA, INDC(NDS)-0833, 2021).", "The isomer shift is against CaSnO₃ or SnO₂, from the density at the nucleus by a straight line that is fitted to the measured shifts of 27 sites. How well it ranks similar crystals hasn't been tested.", "Spin–orbit coupling is left out, which can move the gradients at and beside Au and Sn. In our tests it moved some heavy elements' by next to nothing, and Bi's in Bi₂Se₃ by over half."], "values": {"sites": {"Sn": {"isomer_shift_mm_per_s": 1.98, "quadrupole_splitting_mm_per_s": 0.51, "Vzz_1e21_V_per_m2": -6.18, "asymmetry": 0, "Vzz_axis": "along c"}}}, "structure": {"cell": {"a": 4.73, "c": 10.508}, "sites": [["Ba", "2g", 0, 0.5, 0.24], ["Au", "1a", 0, 0, 0], ["Au", "1b", 0.5, 0.5, 0], ["Au", "2g", 0, 0.5, 0.6357], ["Zn", "1c", 0.5, 0.5, 0.5], ["Zn", "2g", 0, 0.5, 0.8843], ["Sn", "1d", 0, 0, 0.5]], "relaxed_in": "r²SCAN", "starting_structure": "a calculated one from the Alexandria database"}, "ground_state": {"method": "r²SCAN", "program": "dft", "energy_above_hull_meV_per_atom": 33, "magnetic_order": "none"}, "notes_on_the_results": {"notes": ["By Löwdin's projections, Sn's valence shell holds 1.54 s and 3.20 p electrons, of which the p orbital along the axis of Vzz holds 1.04 electrons, and the two across it 1.08 each on average. These counts move charge from anions to cations, so they compare only between sites with like neighbours, and to about 0.03 electron. In our tests an imbalance of under 0.2 electron followed the gradient poorly. In a few test crystals an s electron was worth about +3.6 mm/s of shift, and a p electron −0.4."]}, "run_times": {"this_property": ["r²SCAN single point with electric field gradients (10 atoms, 1,690 k-points): 35 s on 16 vCPUs (AMD EPYC).", "r²SCAN single point with electric field gradients (10 atoms, 768 k-points): 58 s on 4 vCPUs (AMD EPYC).", "r²SCAN single point (10 atoms, 384 k-points): 54 s on 4 vCPUs (AMD EPYC).", "Together these used 17 vCPU-minutes."]}}